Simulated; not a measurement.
{"formula": "Ti6Co5Ir", "space_group": "Immm", "property": "magnetic ground state among collinear orders", "method": {"name": "r²SCAN", "program": "dft", "known_error": "On metals of V to Ni other than oxides and halides in our tests, it told rightly whether a magnet has a net moment or is an antiferromagnet in 82 of 96, made strong magnets' net moments 14% too large on average, and gave moments to 13 of 22 that have no magnetic order. Its competing phases and elements may have used any of our builds. Put on one zero, their energies agreed within 0.13 meV per atom in nine of ten, but about one magnetic run in fifty ended in another state."}, "notes": ["The moments are spins alone, and a site's is that within a sphere whose radius is about 0.4 of its atom's shortest bond.", "A label such as Ti1 counts that element's sites, in the structure's order.", "The values with spin–orbit coupling rest on a further run, with no atom moved and the spins started along c. All the others leave it out.", "The polarisation is averaged over about 0.1 eV.", "Moments that are too large can reverse the polarisation's sign, as they do in iron.", "In our tests r²SCAN made most magnetic metals' net moments too large, a few by over half. A weak moment can be several times too large, and even a large one may not be real."], "caution": "Some of these results are doubtful; see the notes after them.", "structure": {"cell": {"a": 4.259, "b": 6.017, "c": 12.788}, "sites": [["Ti", "4g", 0, 0.2435, 0], ["Ti", "8l", 0, 0.2531, 0.3306], ["Co", "2b", 0, 0.5, 0.5], ["Co", "4i", 0, 0, 0.1659], ["Co", "4j", 0.5, 0, 0.3347], ["Ir", "2c", 0.5, 0.5, 0]], "relaxed_in": "r²SCAN", "starting_structure": "a calculated one from the Alexandria database"}, "values": {"magnetic_order": "ferromagnetic", "kind_of_order_is_decided_in_this_method": true, "net_moment_μB_per_formula_unit": 5.38, "magnetisation_T": 0.38, "site_moments_μB": {"Ti1": -0.15, "Ti2": -0.17, "Co1": 1.46, "Co2": 1.47, "Co3": 1.48, "Ir": 0.16}, "spin_polarisation_at_fermi_level_percent": 68, "with_spin_orbit": {"sizes_of_spin_moments_μB": {"Ti": 0.15, "Co": 1.47, "Ir": 0.15}, "net_spin_moment_μB_per_formula_unit": 5.46}, "without_it_on_the_same_k_points": {"sizes_of_spin_moments_μB": {"Ti": 0.15, "Co": 1.47, "Ir": 0.16}, "net_spin_moment_μB_per_formula_unit": 5.46}, "list_of_orders": [{"order": "parallel spins", "energy_meV_per_magnetic_atom": 0}, {"order": "spins opposed in none of the Co1–Co2 pairs at 3.01 Å, half of the Co2–Co3 pairs at 3.01 Å, none at 3.03 Å and none of the Co3–Co3 pairs at 4.23 Å", "energy_meV_per_magnetic_atom": 43}, {"order": "spins opposed in all of the Co1–Co2 pairs at 3.01 Å, none of the Co2–Co3 pairs at 3.01 Å, none at 3.03 Å and none of the Co3–Co3 pairs at 4.23 Å", "energy_meV_per_magnetic_atom": 51}]}, "ground_state": {"method": "r²SCAN", "program": "dft", "energy_above_hull_meV_per_atom": 0}, "notes_on_the_results": {"notes": ["By their coarse meshes of k-points, the list's energies can be several meV off.", "This is the lowest state found from 24 collinear starts. The list's distances and energies, per Co, are from rougher runs with fewer k-points, on the structure relaxed from parallel spins. With the two compared states relaxed and with the full k-points, the best other state of short period (spins opposed in none of the Co1–Co2 pairs at 3.01 Å, half of Co2–Co3 at 3.01 Å, none at 3.03 Å and all of Co3–Co3 at 4.23 Å) lies 49 meV per Co higher. An order that turns over less often, as with two layers up and two down, or unevenly, as with one spin in four, lies closer to parallel spins, at +34 meV per Co with the full k-points, but isn't counted as the best other state. The list leaves out further states, from +56 up."]}}